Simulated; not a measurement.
{"formula": "Cs3Na2ScF9", "space_group": "P-3m1", "property": "plasma frequency and Fermi velocity", "method": {"name": "r²SCAN", "program": "The DFT code and BoltzTraP2 26.3.1", "known_error": "In our tests on 28 metals, its plasma frequencies missed the measured ones by 13% in the median and were mostly too high, most of all in the magnets Fe and FeSn, at 1.7 and 2.6 times the measured."}, "notes": ["BoltzTraP2 interpolated the bands from 231 irreducible k-points. The sums over the Fermi surface are at 300 K, without spin–orbit coupling. The plasma frequency is Drude's, unscreened. All electrons are taken to have one mean free path λ, which isn't calculated. Correlations that make electrons heavier are left out.", "These are the figures of the magnetic order that is given, and can change much with that order.", "The remaining notes are on the crystal's structure and ground state.", "r²SCAN can give a metal moments that are too large, or that the real one lacks, and can choose the wrong order."], "caution": "Some of these results are doubtful; see the notes after them.", "structure": {"cell": {"a": 6.205, "c": 7.838}, "sites": [["Cs", "1a", 0, 0, 0], ["Cs", "2d", "1/3", "2/3", 0.3245], ["Na", "2d", "1/3", "2/3", 0.8099], ["Sc", "1b", 0, 0, 0.5], ["F", "3e", 0.5, 0, 0], ["F", "6i", 0.1542, 0.8458, 0.6489]], "relaxed_in": "r²SCAN", "starting_structure": "a calculated one from the Alexandria database"}, "values": {"plasma_frequency_eV": 0.54, "rms_fermi_velocity_1e5_m_per_s": 0.72, "resistivity_times_mean_free_path_1e-16_ohm_m2": 141, "lowest_plasma_frequency_eV": 0.05, "highest_plasma_frequency_eV": 0.66, "resistivity_times_mean_free_path_along_best_axis_1e-16_ohm_m2": 94.1, "resistivity_times_mean_free_path_along_worst_axis_1e-16_ohm_m2": null, "spin_polarisation_of_current_percent": -100}, "ground_state": {"method": "r²SCAN", "program": "dft", "energy_above_hull_meV_per_atom": 34, "magnetic_order": "ferromagnetic", "kind_of_order_is_decided_in_this_method": false}, "notes_on_the_results": {"notes": ["The plasma frequency is 0.66 eV in the ab plane and 0.05 along c, with a root mean square of 0.54.", "The resistivity times λ is 94.1 × 10⁻¹⁶ Ω m² in the ab plane and 12000 along c, with a harmonic mean of 141. A product of over 999 isn't given as a value, since it is only rough, and the k-mesh's noise can make it far too low.", "The mean plasma frequency is 0.00 eV for the majority spin and 0.54 eV for the minority spin, which add in squares. In these sums the two spins have 0.00 and 0.38 states per eV and atom. With one relaxation time, the current's spin polarisation is 100%, in favour of the minority spin.", "A plasma frequency under 0.2 eV may be mostly the k-mesh's noise.", "The remaining notes are on the crystal's structure and ground state.", "The magnetic order is undecided, since the lowest states are too close to rank with confidence.", "The ground state's Fermi level lies about 0.1 eV below a gap of about 7.4 eV, with 1 hole between them for every 15 atoms. The crystal's carriers and moments are those of holes in its anions' p bands. A functional without exact exchange spreads such holes too far, and so can a hybrid on the same symmetric structure. A real crystal would probably trap them, on single anions or in bonds between two, and not be a magnetic metal."]}, "run_times": {"this_property": ["r²SCAN single point with band energies, 5 runs (15 atoms, 486 k-points, spin-polarised): from 33 s (bands at 38 k-points) to 97 s (bands at 320 k-points) on 16 vCPUs (Intel Xeon), summing to 4.1 min.", "BoltzTraP2, band interpolation and Boltzmann transport, 3 runs (15 atoms, 17 bands): from 4 s (38 irreducible k-points) to 5 s (231 irreducible k-points) on 4 vCPUs (AMD EPYC), summing to 13 s.", "Together these used 66 vCPU-minutes."]}}